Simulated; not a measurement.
{"fragment": "CHCHC", "formula": "C3H2", "face": "TaSi₂(10-12)", "about": "Part of a network of reactions for the thermal atomic layer deposition of TaSi2 on itself. The slab was cut from the crystal at rev-vdW-DF2's lattice (a = 4.800, c = 6.586 Å), and is 7.6 Å thick, with its lowest 52% of atoms held and Si outermost. In rev-vdW-DF2 it had the lowest surface energy of 24 endings of 6 low-index faces that aren't polar, each in its smallest cell, at chemical potentials midway between those of the film's equilibria with its two neighbouring solids. In rev-vdW-DF2's tests of this slab with Cl, CO and an adatom, a finer k-mesh than the energies' moved an energy of adsorption by up to 0.009 eV (0.6%), a wider cell (where the site was the same) by 0.01 eV (0.7%), and more held layers by 0.06 eV (3.8%), where the percentages are of those energies' mean size.", "method": "Plane-wave PAW DFT. rev-vdW-DF2 made the structures and vibrations, from starts that learned potentials proposed, and r²SCAN+rVV10, optB88-vdW and RPBE are single points on those structures. optB88-vdW is close kin to rev-vdW-DF2, so their agreement shows little, and RPBE has no dispersion, so it binds large fragments too weakly. A star marks what is adsorbed. Each fragment is alone in its cell on a clean face, where a film that grows is crowded and rough. Energies are electronic, with no zero-point energy unless they say so. The slab is Ta27Si60, with its lowest 45 atoms held, in a cell of 1.53 nm² by 22.5 Å, with a dipole correction. Its k-mesh is 2×2 shifted for structures and 3×3 shifted for energies, which are extrapolated from a Gaussian smearing of 0.2 eV. Each energy had a search for lower electronic states. rev-vdW-DF2's also tested for a magnet, and the other methods have spin only where it found one. Free molecules and solids were relaxed in rev-vdW-DF2 too, in cells and meshes of their own, and each method has one cutoff for them and the slab. Atoms count as bonded within 1.22 times the sum of their covalent radii plus 0.1 Å, and hollows of different stacking aren't told apart. Wavenumbers are with the slab held still, so by the reduced mass the stretch of a bond to one of its atoms is too low, by up to about half where that atom is much the lighter.", "search": "The learned potential PET-MAD relaxed 112 starts, which were made by docking it at random sites. It then tried 64 changes to the lowest. Another learned potential relaxed 144 more starts. DFT relaxed 2 of the proposed structures.", "known_errors": ["Against 9 binding energies of H, O and small molecules on Ru, Rh and Ir, derived from measurements, the mean absolute error was 0.33 eV (29% of the mean size) in rev-vdW-DF2, 0.49 (43%) in r²SCAN+rVV10, 0.33 (29%) in optB88-vdW and 0.29 (25%) in RPBE. In rev-vdW-DF2, all of them were too strong. RPBE's error is mostly that of NH₃ and two alkanes, which it binds too weakly or not at all. In rev-vdW-DF2, 7 differences between them of over 0.2 eV (0.61 on average) were 25% off, and 100% had the right sign. So rev-vdW-DF2 missed our pass mark (0.2 eV and 25%, with differences under 50% off and 85% right in sign). Trends between faces are barely tested. No measured case had a halogen, a precursor or a large ligand, or was on Mo or a compound.", "A random 75 early fragments were searched again, about three times as hard and from another seed. In rev-vdW-DF2 that found a state over 0.1 eV lower (3% of a mean formation energy) in 6 of them, by at most 0.8 eV. The larger ones among them had had about 50 to 65 starts on PET-MAD, where later ones have 112."], "first_starts_that_became_something_else_on_PET-MAD": {"cyclo[CCHCH]*": 4, "CHCC* + H*": 1}, "formation_energy_eV": {"reaction": "3 CH4(g) → CHCHC* + 5 H2(g)", "rev-vdW-DF2": 2.58, "r²SCAN+rVV10": 2.97, "optB88-vdW": 2.55, "RPBE": 3.65, "range": "1.10 eV, 37% of their mean size (0.42 eV without RPBE)", "signs": "agree"}, "in_rev-vdW-DF2": {"bonded": "C to 1 Si and 2 Ta; C to 1 Ta; C to 1 Si and 1 Ta", "bonds_to_the_slab_Å": {"C1–Si(s)": [1.88], "C1–Ta(s)": [2.2, 2.26], "C2–Ta(s)": [2.42], "C4–Si(s)": [1.87], "C4–Ta(s)": [2.44]}, "own_bonds_Å": {"C1–C2": 1.42, "C2–H3": 1.1, "C2–C4": 1.42, "C4–H5": 1.1}, "bader_charge_e": -2.18, "bader_charges_e": {"C1": -1.29, "C2": -0.07, "H3": 0.04, "C4": -0.91, "H5": 0.04}, "work_function_eV": {"clean": 4.94, "with_it": 4.71}, "d_band_centre_of_the_bonded_atoms_when_clean_eV": 0.59, "largest_move_of_a_slab_atom_Å": 0.76, "wavenumbers_cm-1": "222 336 353 416 424 511 702 786 920 1085 1236 1259 1368 2975 2991", "poses_and_their_eV_above_it_on_the_structures_mesh": [["C to 1 Si and 2 Ta; C to 1 Ta; C to 1 Si and 1 Ta", 0.0], ["C to 2 Si and 1 Ta; C to 1 Ta; C to 1 Si and 1 Ta", 0.24]], "structure_Å": "C1 0.00 0.00 0.06; C2 1.00 0.23 1.04; H3 1.06 -0.46 1.90; C4 2.10 1.11 0.89; H5 2.87 0.99 1.67; Ta(s) -1.12 0.99 -1.56; Ta(s) 1.89 -0.18 -1.17; Si(s) -1.23 -1.41 -0.11; Si(s) 2.62 2.39 -0.37"}, "notes_on_the_results": {"doubts": ["It moves an atom of the slab by 0.76 Å, so it doesn't simply lie on the face as that was cut."]}, "run_times": ["a search for a fragment's poses with the learned potential PET-MAD (92 atoms): 588 s on 16 vCPUs (AMD EPYC).", "relaxations with a learned potential, and not DFT (92 atoms): 18 s on one shared H100.", "rev-vdW-DF2 relaxation of a slab, 3 runs (87 to 92 atoms): 36 to 170 s each on 16 vCPUs (AMD EPYC, Intel Xeon).", "rev-vdW-DF2 single point on a slab, with a search for lower electronic states, 3 runs (87 to 92 atoms): 24 to 451 s each on 16 vCPUs (AMD EPYC, Intel Xeon).", "r²SCAN+rVV10 single point on a slab, with a search for lower electronic states, 2 runs (87 to 92 atoms): 109 to 164 s each on 16 vCPUs (AMD EPYC).", "optB88-vdW single point on a slab, with a search for lower electronic states, 2 runs (87 to 92 atoms): 45 to 59 s each on 16 vCPUs (AMD EPYC).", "RPBE single point on a slab, with a search for lower electronic states, 2 runs (87 to 92 atoms): 39 to 158 s each on 16 vCPUs (AMD EPYC, Intel Xeon).", "rev-vdW-DF2 force constants of an adsorbate by finite differences in the DFT code (92 atoms): 1,091 s on 16 vCPUs (Intel Xeon)."]}